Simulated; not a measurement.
{"formula": "LaPd4Bi", "space_group": "F-43m", "property": "electric field gradients and quadrupole couplings", "method": {"name": "r²SCAN", "program": "our DFT code", "known_error": "In our tests on 74 crystals, none a known magnet or with a U, 83 quadrupole couplings lay typically 10% from the measured ones, but small ones can be far off, and in four salts with nearly degenerate d orbitals Fe's Mössbauer splittings were mostly 1.6 to 3 times too large."}, "notes": ["The gradients are for atoms at rest. Vzz is the tensor's principal value of largest size. A coupling is the size of eQVzz/h, for the isotope's tabulated quadrupole moment Q (Stone, IAEA, INDC(NDS)-0833, 2021).", "Spin–orbit coupling is left out, which can move the gradients at and beside Bi. In our tests it moved some heavy elements' by next to nothing, and Bi's in Bi₂Se₃ by over half.", "The gradient at Pd is what is left of large parts that cancel. In our repeats of gradients over 0.3 × 10²¹ V/m² that passed our other checks, our DFT code's and VASP's sizes differed by over a quarter at 3 of 36 sites of Pd and 12 of 55 of Pt.", "The gradients are those of the magnetic state, whose order, uneven filling of the orbitals or slight distortion can give a site a gradient or an asymmetry that the structure's symmetry forbids. Where it makes a site's atoms differ, the largest is given. An NQR line leaves out the hyperfine field of that order, which would split it."], "caution": "The crystal's structure or ground state is in some doubt; see the notes after the results.", "values": {"sites": {"La": {"Vzz_1e21_V_per_m2": 0.0}, "Pd": {"Vzz_1e21_V_per_m2": -10.9, "asymmetry": 0.0, "Vzz_axis": "along ⟨111⟩", "isotope": "105Pd", "quadrupole_coupling_size_MHz": 174, "highest_NQR_line_MHz": 52.2}, "Bi": {"Vzz_1e21_V_per_m2": 0.0}}}, "structure": {"cell": {"a": 7.766}, "sites": [["La", "4a", 0, 0, 0], ["Pd", "16e", 0.625, 0.625, 0.625], ["Bi", "4c", 0.25, 0.25, 0.25]], "relaxed_in": "r²SCAN", "starting_structure": "a calculated one from the Alexandria database"}, "ground_state": {"method": "r²SCAN", "program": "our DFT code", "energy_above_hull_meV_per_atom": 104, "magnetic_order": "ferromagnetic", "kind_of_order_is_decided_in_this_method": false}, "notes_on_the_results": {"notes": ["Among the atoms of Pd, Vzz lies along 4 different directions.", "By Löwdin's projections, Pd's d orbitals hold 9.33 electrons, and dxy + dx²−y² − (dxz + dyz)/2 − dz² is +0.02, with z along the axis of Vzz. These counts move charge from anions to cations, so they compare only between sites with like neighbours, and to about 0.03 electron. A positive imbalance makes Vzz more positive, but uneven p orbitals, which aren't counted, often outweigh it.", "The remaining notes are on the crystal's structure and ground state.", "The magnetic order is undecided, since the lowest states are too close to rank with confidence. DFT often gives a metal weak moments that the real one lacks, so this one's may not be real.", "The moments vanish in a run with spin–orbit coupling, so the magnetic order that is given may exist only without it."]}, "run_times": {"this_property": ["Our DFT code, r²SCAN single point with electric field gradients (6 atoms, 15×15×15 k-mesh, spin-polarised): 44 s on 16 vCPUs (Intel Xeon).", "Our DFT code, r²SCAN single point with electric field gradients (6 atoms, 12×12×12 k-mesh, spin-polarised): 2.8 min on 4 vCPUs (Intel Xeon).", "Our DFT code, r²SCAN single point (6 atoms, 9×9×9 k-mesh, spin-polarised): 93 s on 4 vCPUs (Intel Xeon).", "Together these used 29 vCPU-minutes."]}}